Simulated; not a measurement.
{"formula": "NbVSi4", "space_group": "P2", "property": "plasma frequency and Fermi velocity", "method": {"name": "r²SCAN", "program": "The DFT code and BoltzTraP2 26.3.1", "known_error": "In our tests on 28 metals, its plasma frequencies missed the measured ones by 13% in the median and were mostly too high, most of all in the magnets Fe and FeSn, at 1.7 and 2.6 times the measured."}, "notes": ["BoltzTraP2 interpolated the bands from 1970 irreducible k-points. The sums over the Fermi surface are at 300 K, without spin–orbit coupling. The plasma frequency is Drude's, unscreened. All electrons are taken to have one mean free path λ, which isn't calculated. Correlations that make electrons heavier are left out."], "values": {"plasma_frequency_eV": 2.85, "rms_fermi_velocity_1e5_m_per_s": 3.14, "resistivity_times_mean_free_path_1e-16_ohm_m2": 21.9, "lowest_plasma_frequency_eV": 2.42, "highest_plasma_frequency_eV": 3.48, "resistivity_times_mean_free_path_along_best_axis_1e-16_ohm_m2": 20.5, "resistivity_times_mean_free_path_along_worst_axis_1e-16_ohm_m2": 23.1}, "structure": {"cell": {"a": 4.661, "b": 12.905, "c": 4.68, "beta": 119.6}, "sites": [["Nb", "1a", 0, 0, 0], ["Nb", "1a", 0, 0.4962, 0], ["Nb", "1c", 0.5, 0.6637, 0], ["V", "1b", 0, 0.3295, 0.5], ["V", "1b", 0, 0.8333, 0.5], ["V", "1c", 0.5, 0.164, 0], ["Si", "2e", 0.1773, 0.6678, 0.3437], ["Si", "2e", 0.1807, 0.1675, 0.3475], ["Si", "2e", 0.3356, 0.4928, 0.6552], ["Si", "2e", 0.3371, 0.9993, 0.6619], ["Si", "2e", 0.3435, 0.8326, 0.1853], ["Si", "2e", 0.3451, 0.3266, 0.1777]], "relaxed_in": "r²SCAN", "starting_structure": "a calculated one from the Materials Project"}, "ground_state": {"method": "r²SCAN", "program": "dft", "energy_above_hull_meV_per_atom": 30, "magnetic_order": "none"}, "notes_on_the_results": {"notes": ["The plasma frequency is 3.48 eV along b, 2.52 at 8° from the normal to the ab plane and 2.42 at 8° from a, with a root mean square of 2.85. On their own k-mesh, these sums have 0.43 states per eV and atom at the Fermi level.", "The resistivity times λ is 20.5 × 10⁻¹⁶ Ω m² at 6° from the normal to the ab plane, 22.3 at 6° from a and 23.1 along b, with a harmonic mean of 21.9."]}, "run_times": {"this_property": ["r²SCAN single point with band energies, 8 runs (18 atoms, 225 k-points): from 23 s (bands at 104 k-points) to 71 s (bands at 985 k-points) on 16 vCPUs (AMD EPYC), summing to 6.6 min.", "BoltzTraP2, band interpolation and Boltzmann transport, 4 runs (18 atoms, 7 bands): from 5 s (104 irreducible k-points) to 21 s (1,970 irreducible k-points) on 4 vCPUs (AMD EPYC), summing to 38 s.", "Together these used 1.8 vCPU-hours."]}}